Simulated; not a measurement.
{"material": "amorphous Ti₇₂Ta₂₈ oxide", "nominal_atomic_percent": {"O": 68.15, "Ta": 8.92, "Ti": 22.93}, "how_its_cells_were_made": "The learned potential PET-MAD-S 1.6 cooled 6 melts of about 100 atoms (starting temperature 3500 to 4200 K) at 78 to 92 K/ps, with its pressure corrected to DFT's, to 45% of their starting temperature, and then to 300 K in a few ps. VASP, in r²SCAN+rVV10 without spin, then relaxed each glass's atoms and volume at 0 K. Springs kept the hot anions from pairing. So fast a quench leaves more disorder than a real glass has, and the composition may really crystallise or unmix.", "cells": 6, "density": {"method": "The volume that VASP's r²SCAN+rVV10 gave after the learned potential's quench.", "known_error": "It was 4% from the measured density (root mean square) in 45 oxide glasses and dense films.", "g_per_cm3": 5.27}, "thermal_conductivity": {"method": "Calculated by the harmonic theory of Allen and Feldman, in r²SCAN+rVV10 without spin, by our plane-wave PAW DFT code. That relaxed each cell's atoms again at its volume, to 0.003 eV/Å, and found its force constants by perturbation theory, at 500 eV and Γ. They were interpolated to 4×4×4 wavevectors, with the long-ranged forces of the Born charges. A mode's diffusivity sums its couplings to the others by the heat flux, and we gave that sum's delta function a Gaussian's standard deviation of 1.1 to 1.3 meV, which is four spacings of the lower half of the modes. The modes have Bose–Einstein statistics, and the structure is frozen at every temperature. Anharmonicity, the long free paths of sound waves, any electrons' heat and a film's interfaces are left out.", "known_error": "It usually reads low, and it failed its check on films. For about 55 bulk oxide glasses at room temperature, it gave a median 0.8 of the measured value, and 0.65 to 1.1 for eight in ten. About a quarter of those were measured as diffusivities, which we multiplied by our own heat capacities. For 19 oxide and nitride films the median was 0.8 too, but that range was 0.5 to 1.6, and it predicted the changes between one laboratory's films no better than assuming none. In–Zn and In–Ga–Zn oxides read 0.45 to 0.75, and no oxide of Hf or Zr could be checked. Other temperatures are nearly unchecked, and the cold values can be much lower still, as Si₃N₄'s was at 100 K.", "numerical_tests": "In tests on three to fourteen oxide cells each, other k-points, a higher cutoff or HSE06 moved the value at 300 K by under 2%. Twice the atoms moved Al₂O₃'s by 2%, and SiO₂'s by −1 ± 8%. VASP's force constants, with our own sum, agreed within 3% in two cells.", "at_300_k_w_per_m_k": 0.962, "its_standard_error_over_the_cells": 0.02, "by_cell_at_300_k_w_per_m_k": {"1": 0.987, "2": 0.941, "3": 0.975, "4": 0.952, "5": 1.02, "6": 0.896}, "thermal_diffusivity_at_300_k_mm2_per_s": 0.382, "by_temperature_w_per_m_k": {"100 K": 0.429, "150 K": 0.628, "200 K": 0.776, "250 K": 0.884, "300 K": 0.962, "400 K": 1.06, "500 K": 1.12, "600 K": 1.16}}, "minimum_thermal_conductivity": {"method": "Cahill and Pohl's formula, for comparison, with the speeds of sound from Voigt's averages of VASP's r²SCAN+rVV10 elastic constants. For those a learned potential proposed how the ions follow a strain.", "known_error": "For about 75 oxides and nitrides, the value at 300 K was a median 1.0 times the measured one, and 0.7 to 1.6 for eight in ten. Such cells' Young's moduli average about a fifth under the measured ones, so the speeds are probably a tenth low.", "longitudinal_and_transverse_speeds_km_per_s": [5.27, 2.8], "at_300_k_w_per_m_k": 1.0, "at_high_temperature_w_per_m_k": 1.2}, "thermodynamics": {"method": "Our harmonic sums over the same r²SCAN+rVV10 modes of our DFT code, at constant volume.", "known_error": "They weren't checked against measurements. They leave out anharmonicity, expansion, the glass transition and the configurational entropy.", "heat_capacity_j_per_g_k": {"100 K": 0.181, "150 K": 0.285, "200 K": 0.368, "250 K": 0.431, "300 K": 0.478, "400 K": 0.54, "500 K": 0.575, "600 K": 0.597}, "vibrational_entropy_at_300_k_j_per_k_and_mole_of_atoms": 18.0, "zero_point_energy_mev_per_atom": 73.9}, "vibrations": {"method": "Our sums over the same harmonic r²SCAN+rVV10 modes and Allen–Feldman diffusivities of our DFT code, with the cells pooled. A participation ratio is 1 where all atoms share a mode's energy equally.", "known_error": "They weren't checked against measurements. In four cells of various glasses, VASP's wavenumbers agreed within about 5 cm⁻¹ (root mean square). So small a cell describes the lowest band poorly, and overstates a localised mode's participation ratio.", "columns": ["per cent of the modes", "their mean diffusivity in mm²/s", "per cent of the conductivity at 300 K", "their mean participation ratio at Γ", "per cent of the infrared intensity at Γ, by the Born charges of every cell"], "by_wavenumber_per_cm": {"0 to 100": [7.0, 0.604, 15.1, 0.21, 0.7], "100 to 200": [15.6, 0.43, 22.9, 0.39, 5.0], "200 to 300": [17.3, 0.398, 22.0, 0.45, 13.5], "300 to 400": [15.5, 0.35, 15.6, 0.44, 17.6], "400 to 500": [14.0, 0.292, 10.2, 0.39, 18.6], "500 to 600": [10.8, 0.284, 6.4, 0.33, 19.7], "600 to 700": [8.3, 0.27, 3.8, 0.28, 14.6], "700 to 800": [4.4, 0.305, 1.8, 0.26, 4.6], "800 to 900": [4.6, 0.354, 1.7, 0.22, 4.2], "900 to 1000": [2.5, 0.26, 0.6, 0.12, 1.5], "1000 to 1100": [0.1, 0.041, 0.0, 0.05, 0.0]}}, "dielectric_response": {"method": "Perturbation theory in r²SCAN+rVV10 by our DFT code, on a shifted 2×2×2 mesh, with the ions' part from the harmonic modes at Γ. One soft mode can dominate that part in a cell, so these are medians over every cell.", "known_error": "These weren't themselves checked against measurements. In 356 oxide cells both constants were a median 2% above those of a method in VASP, whose static constant erred by about 25% against measured oxides. That one was 1.6 to 1.8 times too high for five of nine films with much La or Zr, and only 0.4 to 0.6 of the four highest measured constants, those of Nb₂O₅, SrTa₂O₆, LaLuO₃ and a bismuth borate.", "electronic_dielectric_constant": 5.3, "static_dielectric_constant": 27.9, "mean_born_charges_e": {"O": -2.63, "Ta": 6.56, "Ti": 5.32}}, "run_times": ["r²SCAN+rVV10 relaxation, perturbation theory with a field and Allen–Feldman sums in our DFT code, 6 runs (97 to 104 atoms): 456 to 603 s each on 16 vCPUs (AMD EPYC)."]}